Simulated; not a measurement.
{"formula": "GaAl3N4", "space_group": "Pm", "property": "core-level binding energy in X-ray photoemission", "of": {"line": "N 1s"}, "method": {"name": "HSE06 without the valence electrons' spin–orbit coupling, with a core electron taken out of one atom in a supercell of 64 atoms, and the valence electrons relaxed (ΔSCF)", "program": "dft", "known_error": "In our tests without moments, this calculation in HSE06 missed 25 measured lines of B to Ti by 0.45 eV on average, mostly on the low side."}, "notes": ["The hole leaves the supercell charged. The DFT code adds 0.53 eV for its periodic images, with the electrons' permittivity of 4.4 to 4.6 that it gives in r²SCAN.", "Counted from the valence band's top, an energy tells as much of that top as of the atom's charge, and a spectrum that is counted from the Fermi level would lie higher.", "The sites of N are numbered as the structure lists them, and a value without a site is the mean over its atoms.", "The energies are the calculation's own, with no measured line to set their scale. In the supercell, the DFT code's search for a lower state of the electrons was off. Satellites, vibrations and surfaces are left out.", "The remaining notes are on the crystal's structure and ground state.", "The gap in r²SCAN is typically 20 to 30% too narrow, by our tests."], "structure": {"cell": {"a": 5.038, "b": 3.125, "c": 5.411, "beta": 90.04}, "sites": [["Ga", "1a", 0, 0, 0], ["Al", "1a", 0.4985, 0, 0.3346], ["Al", "1b", 0.4988, 0.5, 0.8313], ["Al", "1b", 0.9992, 0.5, 0.4989], ["N", "1a", 0.3888, 0, 0.9999], ["N", "1a", 0.8761, 0, 0.3403], ["N", "1b", 0.3768, 0.5, 0.4991], ["N", "1b", 0.8741, 0.5, 0.8255]], "relaxed_in": "r²SCAN", "starting_structure": "a calculated one from the Materials Project"}, "values": {"binding_energy_from_the_valence_band_top_eV": 393.98, "binding_energy_from_the_valence_band_top_by_site_eV": {"N1": 394.01, "N2": 393.99, "N3": 393.97, "N4": 393.97}, "counted_from": "the valence band's top"}, "ground_state": {"method": "r²SCAN", "program": "dft", "energy_above_hull_meV_per_atom": 4, "magnetic_order": "none"}, "notes_on_the_results": {"notes": ["The same calculation in plain r²SCAN gives a mean of 395.01 eV. Part of that difference is the core's own, and alike in all of the element's crystals."]}, "run_times": {"this_property": ["HSE06 single point (8 atoms, 64 k-points): 11 s on 16 vCPUs (AMD EPYC).", "r²SCAN DFPT permittivity and Born charges with their ground state (8 atoms, 108 k-points, 108-point k-mesh for the density and further k-points of its own for the field's response): 5 s on 16 vCPUs (AMD EPYC).", "pydefect, image-charge correction: 2 s on 4 vCPUs (AMD EPYC).", "HSE06 ΔSCF core-level binding energy from a ground state and a spin-polarised core-hole run, 4 runs (64 atoms, 8 k-points): 7.8 to 15 min each on 16 vCPUs, summing to 44 min.", "r²SCAN single point (8 atoms, 64 k-points): 6 s on 4 vCPUs (AMD EPYC).", "r²SCAN ΔSCF core-level binding energy from a ground state and a spin-polarised core-hole run, 4 runs (64 atoms, 8 k-points): 29 to 37 s each on 16 vCPUs (AMD EPYC), summing to 2.1 min.", "Together these used 12 vCPU-hours."]}}